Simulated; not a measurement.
{"formula": "NiCo3Se8", "space_group": "C2/m", "property": "orbital make-up of the electronic states", "method": {"name": "r²SCAN+rVV10, with Löwdin's projections of the states", "program": "our DFT code", "known_error": "In our tests on 61 crystals, our DFT code and VASP agreed within 0.05 eV on a centre and 1 point on a share nine times in ten, but another choice of orbitals often changes a share by 10 to 60% of itself, and typically moves a centre by 0.1 eV, or by 0.3 for an early metal's d and 0.7 for a metal's p."}, "notes": ["Our DFT code projects the states on free atoms' orbitals, made orthogonal by Löwdin's method, and our own script averages over energy, so counts and shares are approximate.", "A shell's centre is the mean energy of the middle 80% of its filled states, over all its element's atoms, and its marks are the means around their 10% and 90% points. Its count includes its share of the bonds, so a formally empty shell has one too.", "Energies are from the Fermi level, and states are counted down to −12 eV, or −17 for Se 4p. A shell may have gaps between its marks, so its centre is a mean and needn't be a level. Weight in a distant band can pull a mark far out, and the centre too.", "Densities of states are of both spins, and are converged to about 5%, except beside narrow peaks and in dips. Those at the Fermi level are averaged over about 0.1 eV, so beside a steep edge they take in its tail.", "The rest of the states lies in shells that aren't named, such as most elements' outer s, or in no orbital, as between the atoms. Most metals' empty p shells aren't projected on, so their neighbours' counts and shares take in part of that weight.", "These states are calculated without spin–orbit coupling, which would split Se 4p."], "values": {"filled_shells": {"Ni 3d": {"electrons_per_atom": 8.6, "centre_eV": -2.64, "lower_mark_eV": -4.3, "upper_mark_eV": -1.4}, "Co 3d": {"electrons_per_atom": 7.7, "centre_eV": -1.71, "lower_mark_eV": -3.9, "upper_mark_eV": -0.6}, "Se 4p": {"electrons_per_atom": 4.3, "centre_eV": -3.48, "lower_mark_eV": -5.8, "upper_mark_eV": -0.8}}, "states_at_the_fermi_level_per_eV_per_atom": 0.53, "mean_states_per_eV_per_atom_in_ranges_from_the_fermi_level": {"−1.5 to 0 eV": 1.16, "−0.3 to 0 eV": 0.59, "0 to 0.3 eV": 0.4, "0 to 1.5 eV": 0.38}, "shares_at_the_fermi_level_percent": {"Se 4p": 65, "Co 3d": 29, "Ni 3d": 3, "the rest": 3}, "states_at_the_fermi_level_per_eV_per_atom_of_its_element": {"Ni 3d": 0.18, "Co 3d": 0.6, "Se 4p": 0.52}}, "structure": {"cell": {"a": 10.162, "b": 6.978, "c": 7.87, "beta": 129.92}, "sites": [["Ni", "2a", 0, 0, 0], ["Co", "2b", 0, 0.5, 0], ["Co", "4f", 0.25, 0.25, 0.5], ["Se", "4i", 0.0476, 0, 0.3382], ["Se", "4i", 0.4543, 0, 0.6647], ["Se", "8j", 0.2039, 0.2523, 0.1669]], "relaxed_in": "r²SCAN+rVV10", "starting_structure": "a calculated one from the Alexandria database"}, "ground_state": {"method": "r²SCAN+rVV10", "program": "our DFT code", "energy_above_hull_meV_per_atom": 33, "magnetic_order": "none"}, "notes_on_the_results": {"notes": ["Within 1.5 eV of the Fermi level the density of states, per eV and atom and averaged over about 0.1 eV, is highest (2.14) at −1.05 eV. It stays above half of that from −1.38 to −0.63 eV. Within 1.5 eV of the Fermi level it is lowest (0.24) at +0.50 eV."]}, "run_times": {"this_property": ["Our DFT code, r²SCAN+rVV10 single point with density of states (12 atoms, 7×7×7 k-mesh, 13×13×13 k-mesh for the density of states): 78 s on 16 vCPUs (AMD EPYC)."]}}